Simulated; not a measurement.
{"step": "TiCpCl3* → TiCpCl2* + Cl*", "covered_by": "Si*, 12 in the cell, or 8.8 a nm²", "abbreviations": {"Cp": "cyclopentadienyl, C5H5"}, "face": "C54-TiSi₂(111)", "about": "Part of a network of reactions for the thermal atomic layer deposition of TiSi2 on itself. The slab was cut from the crystal at rev-vdW-DF2's lattice (a = 4.805, b = 8.267, c = 8.541 Å), and is 6.9 Å thick, with its lowest 42% of atoms held and Si outermost. In rev-vdW-DF2 it had the lowest surface energy of 26 endings of 9 low-index faces that aren't polar, each in its smallest cell, at chemical potentials midway between those of the film's equilibria with its two neighbouring solids. In rev-vdW-DF2's tests of this slab with Cl, CO and an adatom, a finer k-mesh than the energies' moved an energy of adsorption by up to 0.01 eV (1.1%), a wider cell (where the site was the same) by 0.006 eV (0.5%), and more held layers by 0.04 eV (3.5%), where the percentages are of those energies' mean size. The film is taken to be this form of the crystal, though it may grow in another, or be amorphous.", "method": "Plane-wave PAW DFT in our DFT code. rev-vdW-DF2 made the structures and vibrations, from starts that learned potentials proposed, and r²SCAN+rVV10, optB88-vdW and RPBE are single points on those structures. optB88-vdW is close kin to rev-vdW-DF2, so their agreement shows little. RPBE has no dispersion, so it binds large fragments too weakly, to the slab and to each other. A star marks what is adsorbed. Energies are electronic, with no zero-point energy unless they say so. PET-MAD ran with D3 dispersion. The slab is Ti24Si48, with its lowest 30 atoms held, in a cell of 1.36 nm² by 27.5 Å, with a dipole correction. Its k-mesh is 2×2 shifted for structures and 3×3 for energies, which are extrapolated from a Gaussian smearing of 0.2 eV. Each energy had a search for lower electronic states. rev-vdW-DF2's also tested for a magnet, and the other methods have spin only where it found one. In a bond or a structure the slab's atoms are marked (s) and the layer's (l), and z is from the slab's highest atom under the layer alone. Atoms count as bonded within 1.22 times the sum of their covalent radii plus 0.1 Å, and hollows of different stacking aren't told apart. Wavenumbers are with the slab held still, so by the reduced mass the stretch of a bond to one of its atoms is too low, by up to about half where that atom is much the lighter. The layer is held still too, so the stretch of a heavy atom's bond to one of its light atoms can be several times too low. The layer serves as the surface. Its atoms stay near their places in the lowest arrangement found in which all touch the slab, and none of the slab's moves by over about 1.8 Å. Each energy is taken against that layer alone. Whatever the equation names is added to the whole layer. Whether such a layer would form, or last at a process's temperature, isn't tested here. Each reactant and product is at its lowest found, in a cell of its own with the whole layer.", "the_layer_alone_in_rev-vdW-DF2": {"copies_by_their_bonds": {"Si to 4 Si and 2 Ti": 6, "Si to 2 Si and 1 Ti": 6}, "contacts_of_bonding_length_between_copies": {"Si–Si": 12}, "it_rebuilds_the_face": "It moves atoms of the slab by up to about 1.2 Å."}, "search": "The learned potential PET-MAD began 18 scans and 40 guesses with the bonds half made, and refined the lowest. DFT tried 3 of its lowest paths, and a lower one may exist. Moves between sites are taken to be faster than the step.", "known_errors": ["Against 15 barriers of small molecules on Ru, Rh, Ir and NiAl, derived from measurements (three are those of functionals that match molecular beams, one of them RPBE), the mean absolute error was 0.41 eV (46% of the mean size) in rev-vdW-DF2, 0.50 (55%) in r²SCAN+rVV10, 0.35 (39%) in optB88-vdW and 0.16 (18%) in RPBE. On average rev-vdW-DF2 put the 7 from the gas 0.56 eV (77%) too low, the 5 splittings on the surface 0.29 eV (31%) too low and the 3 recombinations 0.28 eV (22%) too high. In rev-vdW-DF2, 29 differences between them of over 0.2 eV (0.87 on average) were 58% off, and 86% had the right sign. So rev-vdW-DF2 missed our pass mark (0.2 eV and 25%, with differences under 50% off and 85% right in sign). RPBE met it. Trends between faces are barely tested. No measured case had a halogen, a precursor or a large ligand, or was on Mo or a silicide.", "In all 26 whole reactions that were checked against tabulated enthalpies (of metal halides, carbonyls and RuO₄), all four methods put the way from the gaseous precursor to the film too far uphill, by a mean 1.6 to 1.9 eV a molecule (47% to 57% of the mean size). Their spread doesn't show this error, and how it's shared among the steps is unknown.", "That check is of clean faces. Among spectators only two values were checked, water's binding among O on Ru and CO's barrier to burning among O on Rh (with 0.44 of a layer, against the measured 0.5), and the mean absolute error was 0.18 eV (20% of the mean size) in rev-vdW-DF2, 0.33 (37%) in r²SCAN+rVV10, 0.18 (21%) in optB88-vdW and 0.27 (30%) in RPBE. These are too few for a pass.", "A lower arrangement may exist. A fragment that is no step's reactant has seldom had such a start.", "Of 161 random states and tops on covered faces, a search twice as long from another seed found one lower by over 0.1 eV for 29 (18%), by 1.12 eV at most, and only a higher one for 25. It found one for 1 of the 2 that had none.", "In 14 random cases with no spin in the narrower cells, VASP's r²SCAN+rVV10 gave the saddles' heights over their two ends within 0.008 eV of this program's on average (1.0% of their mean size), and 0.04 eV at worst."], "outcome": "The top is a saddle that was converged on DFT's forces, with a negative curvature along its mode. DFT relaxations from its two sides gave the structures before and after it. Those could stop at 0.05 eV/Å, so either may be a shelf and no true minimum.", "top_above_the_reactants_eV": {"covered": {"rev-vdW-DF2": 0.32, "r²SCAN+rVV10": 0.34, "optB88-vdW": 0.36, "RPBE": 0.77, "range": "0.45 eV, 101% of their mean size (0.04 eV without RPBE)"}}, "top_above_the_free_molecule_eV": {"covered": {"rev-vdW-DF2": -0.26, "r²SCAN+rVV10": -0.25, "optB88-vdW": -0.36, "RPBE": 1.05, "range": "1.41 eV, 294% of their mean size (0.11 eV without RPBE)", "signs": "differ, but only by RPBE's"}}, "rates": {"about": "By transition-state theory, at kT/h over the highest in free energy of the top and the two sides, with no tunnelling, diffusion or count of equivalent paths. Where two fragments meet, a constant is per site, and is to be multiplied by both coverages. The adsorbate's atoms vibrate harmonically on a rigid slab, with imaginary modes and those under 50 cm⁻¹ raised to that, which understates the entropy of what is loosely bound. They leave out the layer's own vibrations and the entropy of its arrangements. The products apart have no energy here, so no rise to them is counted.", "°C": [200, 300, 400], "forward": {"rev-vdW-DF2_zero_point_change_to_the_top_eV": -0.01, "rev-vdW-DF2_prefactor_over_the_top_at_300_°C_per_s": "1.1e+12", "log10_rate_constant_per_s": {"rev-vdW-DF2": [8.7, 9.3, 9.7], "r²SCAN+rVV10": [8.5, 9.1, 9.6], "optB88-vdW": [8.3, 9.0, 9.4], "RPBE": [3.9, 5.4, 6.4], "range": [4.8, 3.9, 3.3], "range_without_RPBE": [0.4, 0.3, 0.3]}}, "from_the_gas": {"about": "Of an ideal gas that is trapped at every collision, and then either leaves or takes this step, on 15 sites a nm².", "collisions_per_site_and_s_at_10_Pa": [5500.0, 5000.0, 4600.0], "log10_chance_per_collision": {"rev-vdW-DF2": [-2.9, -3.2, -3.4], "r²SCAN+rVV10": [-3.1, -3.3, -3.5], "optB88-vdW": [-1.8, -2.3, -2.6], "RPBE": [-16.9, -14.8, -13.2], "range": [15.1, 12.5, 10.6], "range_without_RPBE": [1.3, 1.0, 0.9]}}}, "in_rev-vdW-DF2": {"apart": {"TiCpCl3*": "no bond to the slab", "Cl*": "Cl to 1 Si"}, "along_the_path": {"before": {"eV_against_the_top_on_the_structures_mesh": -0.26, "parting_Ti1–Cl14_Å": 2.36, "bonded": "Ti to 1 Si"}, "top": {"eV_against_the_top_on_the_structures_mesh": 0.0, "parting_Ti1–Cl14_Å": 2.81, "bonded": "Ti to 1 Si; Cl to 1 Si"}, "after": {"eV_against_the_top_on_the_structures_mesh": -0.63, "parting_Ti1–Cl14_Å": 5.45, "bonded": "Ti to 1 Si; Cl to 1 Si"}}, "at_the_top": {"bonds_to_the_slab_Å": {"Ti1–Si(l)": [2.7], "Cl14–Si(l)": [2.32]}, "own_bonds_Å": {"Ti1–C2": 2.33, "Ti1–C4": 2.35, "C2–C4": 1.42, "Ti1–C6": 2.4, "C4–C6": 1.42, "Ti1–C8": 2.42, "C6–C8": 1.42, "Ti1–C10": 2.37, "C2–C10": 1.42, "C8–C10": 1.42, "Ti1–Cl12": 2.26, "Ti1–Cl13": 2.3, "Ti1–Cl14": 2.81}, "bader_charge_e": -0.36, "bader_charges_e": {"Ti1": 1.71, "C2": -0.13, "C4": -0.13, "C6": -0.13, "C8": -0.13, "C10": -0.11, "Cl12": -0.57, "Cl13": -0.58, "Cl14": -0.68}, "work_function_eV": {"the_layer_alone": 5.03, "with_it": 4.65}, "wavenumbers_cm-1": "66i 32 42 54 56 67 81 104 128 156 164 187 204 273 277 336 364 409 589 593 810 818 829 830 833 906 911 1010 1015 1057 1061 1129 1253 1361 1365 1428 1431 3128 3139 3148 3159 3170"}}, "notes": ["TiCpCl3* is taken as it lands from the gas, with no full bond from its Ti to the slab. A form with one may be much lower, and may be the one in which it lands on another face.", "In RPBE the reactant lies above the free molecule at this structure, so barriers and rates from that state mean little there."], "run_times": ["a search for a fragment's layers with the learned potential PET-MAD (102 atoms): 2,171 s on 16 vCPUs (AMD EPYC).", "anneals by molecular dynamics, and relaxations with a learned potential, and not DFT (84 atoms): 143 s on one shared H100.", "relaxations with a learned potential, and not DFT (84 atoms): 1 s on one shared H100.", "rev-vdW-DF2 relaxation of a slab in our DFT code, 3 runs (84 atoms): 62 to 68 s each on 16 vCPUs (AMD EPYC).", "rev-vdW-DF2 single point on a slab in our DFT code, with a search for lower electronic states, 4 runs (84 to 98 atoms): 19 to 460 s each on 16 vCPUs (AMD EPYC, Intel Xeon).", "a search for a fragment's poses with the learned potential PET-MAD (98 atoms): 1,644 s on 16 vCPUs (Intel Xeon).", "a search for a step's saddles with the learned potential PET-MAD (98 atoms): 1,085 s on 16 vCPUs (Intel Xeon).", "rev-vdW-DF2 search for a saddle and its ends in our DFT code, with the learned potential PET-MAD choosing the steps (98 atoms): 986 s on 16 vCPUs (AMD EPYC).", "r²SCAN+rVV10 single point on a slab in our DFT code, with a search for lower electronic states, 2 runs (84 to 98 atoms): 237 to 252 s each on 16 vCPUs (Intel Xeon).", "optB88-vdW single point on a slab in our DFT code, with a search for lower electronic states, 2 runs (84 to 98 atoms): 48 to 110 s each on 16 vCPUs (AMD EPYC, Intel Xeon).", "RPBE single point on a slab in our DFT code, with a search for lower electronic states, 2 runs (84 to 98 atoms): 47 to 48 s each on 16 vCPUs (AMD EPYC, Intel Xeon).", "rev-vdW-DF2 force constants of an adsorbate by finite differences in our DFT code, 3 runs (98 atoms): 435 to 1,009 s each on 16 vCPUs (AMD EPYC, Intel Xeon)."]}